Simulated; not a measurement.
{"film": "NiSi2", "face": "NiSi₂(111)", "precursor": "NiCp(NO)", "co_reactants": ["SiH2I2"], "abbreviations": {"CpH": "cyclopentadiene, C5H6", "Cp": "cyclopentadienyl, C5H5"}, "about": "A calculated cycle of thermal atomic layer deposition (ALD), in growth on one face of the film itself, so it says nothing of nucleation on another material. Its values are calculated, and use a measurement only where they say so. The precursor and the process may never have been tried, and volatility wasn't calculated. * marks an adsorbed species, (g) a gas and (s) a solid. Formulas show which atoms are joined, and no multiple bonds.", "caveat": "In rev-vdW-DF2's tests of this slab with Cl, CO and an adatom, a finer k-mesh than the energies' moved an energy of adsorption by up to 0.02 eV (2.5%), a wider cell (where the site was the same) by 0.009 eV (1.1%), and more held layers by 0.01 eV (1.2%), where the percentages are of those energies' mean size.", "series": ["Thermal ALD on NiSi₂(111) with SiH2I2, in which the metal's precursor changes", "Thermal ALD on NiSi₂(111) from NiCp(NO), in which the co-reactant changes", "Thermal ALD from NiCp(NO) and SiH2I2, in which the film or its face changes"], "conditions": "NiCp(NO) at 10 Pa for 2 s, then SiH2I2 at 100 Pa for 10 s, each followed by 5 s in vacuum.", "method": {"slab": "The slab was cut from the crystal at rev-vdW-DF2's lattice (a = 5.437 Å), and is 10.9 Å thick, with its lowest 50% of atoms held and Si outermost. In rev-vdW-DF2 it had the lowest surface energy of 18 endings of 9 low-index faces that aren't polar, each in its smallest cell, at chemical potentials midway between those of the film's equilibria with its two neighbouring solids.", "dft": "Plane-wave PAW DFT in our DFT code. Each adsorbed fragment and each step was calculated alone on a slab about 11 to 14 Å wide. Learned potentials proposed poses and paths, and rev-vdW-DF2 gave the structures and the adsorbates' harmonic vibrations. r²SCAN+rVV10, optB88-vdW and RPBE are single points on those. optB88-vdW is close kin to rev-vdW-DF2, so their agreement shows little. RPBE has no dispersion, and can leave a molecule unbound on those structures, which acts as a false barrier to its landing, so its kinetics means little for bulky precursors.", "network": "The steps were listed by rule: the loss of each ligand, the scissions of small fragments, chosen transfers of H and of ligands, and the ways to volatile products. A step outside that list may be faster. A metal complex or silane that any of our cycles doses is taken only in the pose in which it lands, even where a step makes it on the face. Some have a form that is lower by 0.2 to about 2 eV, so such a step can be far too slow. A larger ligand breaks down only by the one or two routes that a rough search with the learned potential PET-MAD found easiest, and takes H in one order. That choice matters: for one Ru precursor, adding other cycles' carbon fragments cut the growth 7 to 600 times, and the precursor's own deposition thousands of times.", "rates": "Harmonic transition-state theory, on the adsorbates' own modes less a saddle's lowest, with those under 50 cm⁻¹ raised to that, and ideal gases with their full entropy. There's no tunnelling, and equivalent paths count once. Diffusion and a molecule's landing in its adsorbed state are assumed to have no barrier. An atom joins or leaves a solid, with no barrier, as a bare adatom. On a flat face a lone one usually lies well above the solid, so the last ligand may leave more easily at a real step or island. A metal atom can also do so with one of the face's O, as at a kink, and in a further run with one halogen. Either can give etching, which may or may not be real. Where DFT's layers of a compound film's own elements, or of Al or Zn, gather into islands, atoms also pass straight between those and the solids, which can speed etching as well as growth, though a step's values are a lone adatom's. Other atoms first have to leave theirs.", "simulation": "Our own mean-field rate equations, with 15 sites a nm² and nothing fitted to measurements, ran from the clean face for up to 100 cycles. Residues can go on building up for thousands, so even a growth that isn't marked as still changing may later fall, or stop. By-products never return, one with a metal, Si or B but no C or H leaves no faster than its vapour pressure in that functional allows (where it isn't also a reactant, and the calculated solids and 100 Pa of O2 can make it up; RPBE's is often many powers of ten above the others', and can give false etching), and the face keeps its structure. In a cycle, residues stay on top and block the face, and a solid that their chemical potentials favour is only noted. The precursor was also run by itself, on the steps that all its cycles on this face share, and once more with its metal's carbides, nitrides, oxides and phosphides free to grow and one atomic layer of the film within reach. Any carbon of its own can also become graphite, with no barrier, in a third such run, and in no other. In those three its own O, and its N except on a nitride, are crowded as its other fragments are. No other solid has a surface of its own, so the model can miss the growth of an oxide that ends a real window. The cycles ended sooner only where they repeated exactly, or were very slow to integrate. Any others are marked as still changing if their deposit varied by over 5% plus 0.005 atoms a nm² in the last 30, unless they swing. A swing's mean can depend on the time steps. The metal and each calculated compound of the film's two elements can grow, with no barrier to nucleation or to mixing, though a bare metal atom reaches a compound only through its pure solid, and one atomic layer of the earlier film can react in each cycle, or in the whole of a reactant's run by itself. Many windows rest on that depth. Si or B that nothing takes up stays adsorbed, so its dose limits itself by assumption. Bare foreign adatoms that are under 1e-20 a site name no solid, unless the face also holds islands of them, or bare carbon chains.", "crowding": "A fragment's binding weakens as in DFT's layers of it, or of one with the same two or more atoms other than H, and steeply beyond the densest, which a small cell can make too sharp for a large ligand. Any other, and NH3, is raised by the layer's spreading pressure times its van der Waals footprint, and if it's volatile by at most its binding. Any attraction in DFT's layers is left out, unless single atoms gather into islands. A gas with a calculated vapour pressure counts as volatile above 1e-4 Pa, a sharp switch that can itself start or stop the growth. Only this cycle's own layers lend their curves, so another cycle on this face may crowd the same fragment differently. A molecule that may lie on top of the layer takes almost no room, so one that evaporates slowly can pile up past a layer. A metal complex's saddle is raised as its reactants are, and any other by the mean of its two sides. There are no hydrogen bonds between unlike species, so NH3 and H2O are hindered too much. In 5678 of our rev-vdW-DF2 calculations of a fragment or a saddle in a layer of another, made after this rule was chosen, the mean rise was 0.52 eV, and 0.80 eV by this rule, whose mean error was 0.50 eV (77% of the rises' mean size). 40% of those layers were of O, CO, Cl or F, and 75% on pure metals. A full layer can jam, since a step's products need their whole size in it, which can give a false lack of growth. Growth can be very sensitive to those sizes: making one residue 7% smaller cut one cycle's a hundredfold, and giving fragments that differ only in H their own sizes, in place of one, moved some onsets by over 200 K, in several functionals alike. The model also assumes that H crowds only H, that bare metal atoms crowd only each other, that a co-reactant's own O, N, halogen, Si, B, Al or Zn species crowd only each other (but for O beside a halide or oxide precursor), and that all the rest crowd each other. In DFT's layers those groups do crowd each other. The assumption stands in for a real layer's defects and for reactions on top of it, so the groups' amounts can add up to more than a real face holds. One further run has a single group. Where a layer was calculated in two cells, and its lone fragment binds more strongly in the wider one than in the narrower, that gain is left out, as is any smaller repulsion."}, "checks_against_measurements": ["This model missed our pass mark against published processes (70% of each outcome right, and temperatures within 50 K, better than guessing their median and 75% in order). So did an earlier version, whose cases guided its changes. It ran at its own doses, on flat faces, and is fitted to no case, but wasn't built blind to any. Growth counted, self-limited or not, at any temperature that the paper tried, unless one foreign solid stayed favoured. The figures are rev-vdW-DF2's. Its new cases are too few for a pass. Of 6 processes that grew the metal, it grew it in 3, but all of those are just old cases with one more dose. In 6 that grew an oxide or a nitride, it grew no metal, but nothing else either. For 7 precursors, its temperatures of decomposition were a mean 219 K from the published ones (42% of the absolute temperature; +162 K with its sign), or 120 K (23%; +40 K) if their carbon can become graphite, against 85 K for guessing their median. Many of the published ones are only upper bounds, and one is disputed. On the old cases, which are no test of the changes, it grew the metal in 19 of the 24 that did (RPBE in 4, and rev-vdW-DF2 in 2 if every adsorbate crowds every other), and wrongly in 3 of the 11 that didn't. It was off by 78 K (16%; +58 K) in 18 lowest reported temperatures of growth, against 47 K for guessing, and by 267 K (50%; +255 K) in 8 of decomposition, or 126 K (24%; +37 K) with graphite, against 86 K. Temperatures outside 50 to 650 °C count as those ends, and without graphite 9 of the 15 precursors didn't decompose below 650 °C. Most of the processes that grew the metal burn the ligands of Ru, Rh or Ir, and none confirms the model's growth from a chloride, or of a silicide or an aluminide.", "Against the tabulated enthalpies of 26 whole reactions of 12 precursors (halides, carbonyls and RuO₄), for each molecule of precursor, the mean absolute error was 1.57 eV (47% of the mean size) in rev-vdW-DF2, 1.59 (47%) in r²SCAN+rVV10, 1.94 (57%) in optB88-vdW and 1.76 (52%) in RPBE. Every one was too far uphill in every method, so the methods' spread doesn't show this error. VASP repeated three of them in all but RPBE, and was a further 0.05 to 0.36 eV uphill (2% to 13% of the error). In rev-vdW-DF2, 93 differences between them of over 0.3 eV (5.1 on average) were 15% off, and 95% had the right sign. So rev-vdW-DF2 missed our pass mark (0.5 eV and 15%). For 3 that burn two precursors' ligands, the mean absolute error was 5.53 eV (8.9% of the mean size) in rev-vdW-DF2, 4.46 (7.1%) in r²SCAN+rVV10, 5.67 (9.1%) in optB88-vdW and 4.88 (7.8%) in RPBE. So rev-vdW-DF2 missed our pass mark (the same).", "Against 15 barriers of small molecules on Ru, Rh, Ir and NiAl, derived from measurements (three are those of functionals that match molecular beams, one of them RPBE), the mean absolute error was 0.41 eV (46% of the mean size) in rev-vdW-DF2, 0.50 (55%) in r²SCAN+rVV10, 0.35 (39%) in optB88-vdW and 0.16 (18%) in RPBE. On average rev-vdW-DF2 put the 7 from the gas 0.56 eV (77%) too low, the 5 splittings on the surface 0.29 eV (31%) too low and the 3 recombinations 0.28 eV (22%) too high. In rev-vdW-DF2, 29 differences between them of over 0.2 eV (0.87 on average) were 58% off, and 86% had the right sign. So rev-vdW-DF2 missed our pass mark (0.2 eV and 25%, with differences under 50% off and 85% right in sign). RPBE met it. Trends between faces are barely tested. No measured case had a halogen, a precursor or a large ligand, or was on Mo or a silicide.", "Against 9 binding energies of H, O and small molecules on Ru, Rh and Ir, derived from measurements, the mean absolute error was 0.33 eV (29% of the mean size) in rev-vdW-DF2, 0.49 (43%) in r²SCAN+rVV10, 0.33 (29%) in optB88-vdW and 0.29 (25%) in RPBE. In rev-vdW-DF2, all of them were too strong. RPBE's error is mostly that of NH₃ and two alkanes, which it binds too weakly or not at all. In rev-vdW-DF2, 7 differences between them of over 0.2 eV (0.61 on average) were 25% off, and 100% had the right sign. So rev-vdW-DF2 missed our pass mark (0.2 eV and 25%, with differences under 50% off and 85% right in sign). Trends between faces are barely tested. No measured case had a halogen, a precursor or a large ligand, or was on Mo or a compound."], "this_network": {"fragments": 94, "steps": {"with a saddle": 126, "with no saddle on their lowest proposed path": 8, "with an estimated top": 1, "dropped, since a fragment of theirs falls apart by itself": 2}, "layers": 23}, "how_steps_are_given": "Each functional's list is the reaction energy and the barrier (electronic, in eV), and log10 of the rate constant per second at 200, 300 and 400 °C. All are for the bare face, and count from reactants that lie apart, so crowding changes them. A rate is the constant times each reactant's coverage, and a landing's is for one site at its dose's pressure. The bonds and the prefactor are rev-vdW-DF2's, and the prefactor goes with the electronic barrier at 300 °C. The lists of fastest steps rank only scissions, chosen transfers and desorption, and not additions or most other reverse steps, which may be faster.", "cycle": {"simulation": "rev-vdW-DF2's at 650 °C", "outcome": "growth, with solid SiO2 favoured; the deposit rises steeply with a longer dose of NiCp(NO), to several layers; the precursor by itself deposits more if its residues can form Ni3C (which is unstable to its elements at 300 °C, and so stands for an impure film)", "its last cycle's balance for each Ni atom, to two figures, without traces but with side reactions, which an endless supply of gas can make huge": "NiCp(NO)(g) + 4.6 SiH2I2(g) → NiSi2(s) + 0.37 CpH(g) + 2.6 SiI2(g) + 1.2 C2H2(g) + 0.62 CO(g) + 2 H2(g) + 0.32 NO(g) + 0.68 NH3(g) + 0.055 H2O(g) + 3.3 HI(g) + 0.68 I(g)", "route": "One closed route along that cycle's net flows, for one unit of NiSi2. Others run beside it, so its net reaction needn't be the balance.", "net": {"reaction": "NiCp(NO)(g) + 3 SiH2I2(g) → NiSi2(s) + SiI2(g) + 2 C2H2(g) + CO(g) + NH3(g) + 4 HI(g)", "electronic energy, and free energy at 200, 300 and 400 °C with each gas at 1 bar, in eV": {"rev-vdW-DF2": [5.05, 1.33, 0.61, -0.11], "r²SCAN+rVV10": [5.46, 1.74, 1.02, 0.3], "optB88-vdW": [5.22, 1.5, 0.78, 0.06], "RPBE": [4.89, 1.17, 0.45, -0.27]}, "agreement": "The functionals agree on the sign at 300 °C, where they differ by up to 0.57 eV, or 80% of its mean size.", "by_other_methods": {"about": "Enthalpy at 298 K, partly from measurement. The gases and the solid's free atoms are in each method, in Gaussians, with rev-vdW-DF2's vibrations. The atoms condense by their elements' measured enthalpies of sublimation (CRC Handbook, 2000), and a compound forms from its elements in rev-vdW-DF2. It has no spin–orbit coupling, whose lowering of a heavy atom would put deposition further downhill. No rate or simulation uses it. Against the tabulated enthalpies of 12 reductions of gaseous halides and oxides by H₂, the mean absolute error was 0.46 eV (20% of the mean size) in ωB97M-V, 0.55 (23%) in ωB97M(2) and 0.35 (15%) in CCSD(T). So ωB97M-V missed our pass mark (0.5 eV and 15%). On the 26 reactions by which the slabs' methods were checked, the mean absolute error was 0.72 eV (21% of the mean size) in ωB97M-V, 0.85 (25%) in ωB97M(2) and 0.32 (9.4%) in CCSD(T). On the 3 that burn ligands, the mean absolute error was 1.68 eV (2.7% of the mean size) in ωB97M-V, 1.68 (2.7%) in ωB97M(2) and 0.32 (2.1%) in CCSD(T) (on the 1 that gave a value). No scored case had Rh or Ir. The double hybrid ωB97M(2) can break down on Ni and Co complexes: it gives 4.0 eV for Ni(CO)4 → Ni + 4 CO, over twice CCSD(T)'s 1.9. No scored case had Co.", "enthalpy_at_25_°C_eV": {"CCSD(T)": 3.99, "ωB97M-V": 2.96, "ωB97M(2)": 4.8}}}, "doses": [{"dose": "NiCp(NO)", "sum": "NiCp(NO)(g) + 2 Si* → NiSi2(s) + 2 C2H2(g) + CO(g) + 1/3 NH3(g) + 2/3 N*", "steps": [{"step": "NiCp(NO)(g) → NiCp(NO)*", "rev-vdW-DF2": [-1.54, 0.0, 3.8, 3.8, 3.7], "r²SCAN+rVV10": [-1.83, 0.0, 3.8, 3.8, 3.7], "optB88-vdW": [-1.71, 0.0, 3.8, 3.8, 3.7], "RPBE": [-0.19, 0.0, 1.1, 0.9, 0.8]}, {"step": "NiCp(NO)* → Ni(NO)* + (Cp)*", "rev-vdW-DF2": [0.02, 0.23, 10.9, 11.3, 11.6], "r²SCAN+rVV10": [0.13, 0.38, 9.4, 10.1, 10.6], "optB88-vdW": [0.14, 0.29, 10.4, 10.9, 11.3], "RPBE": [-0.3, 0.17, 11.6, 11.9, 12.1], "bonds_at_the_saddle": "Ni–C 2.22 Å", "log10_prefactor": 13.4}, {"step": "(Cp)* → cyclo[CCHCHCHCH]* + H*", "rev-vdW-DF2": [0.08, 1.33, -0.6, 1.6, 3.2], "r²SCAN+rVV10": [-0.07, 1.25, 0.2, 2.3, 3.7], "optB88-vdW": [0.13, 1.44, -1.8, 0.6, 2.3], "RPBE": [0.25, 1.5, -2.4, 0.1, 1.9], "bonds_at_the_saddle": "C–H 1.75 Å", "log10_prefactor": 13.3}, {"step": "cyclo[CCHCHCHCH]* → CHCHCHCCH*", "rev-vdW-DF2": [0.74, 1.97, -7.0, -3.4, -0.9], "r²SCAN+rVV10": [0.75, 2.05, -7.9, -4.1, -1.5], "optB88-vdW": [0.71, 1.89, -6.2, -2.7, -0.3], "RPBE": [0.85, 2.0, -7.4, -3.7, -1.1], "bonds_at_the_saddle": "C–C 2.33 Å", "log10_prefactor": 13.9}, {"step": "CHCHCHCCH* → CHCHCH* + CHC*", "rev-vdW-DF2": [0.75, 1.3, 0.6, 2.9, 4.5], "r²SCAN+rVV10": [0.73, 1.34, 0.2, 2.5, 4.2], "optB88-vdW": [0.71, 1.21, 1.5, 3.7, 5.2], "RPBE": [0.63, 1.17, 2.0, 4.0, 5.5], "bonds_at_the_saddle": "C–C 2.31 Å", "log10_prefactor": 14.3}, {"step": "CHCHCH* → C2H2* + CH*", "rev-vdW-DF2": [1.15, 2.45, -12.0, -7.6, -4.5], "r²SCAN+rVV10": [1.31, 2.66, -14.3, -9.5, -6.1], "optB88-vdW": [1.11, 2.44, -12.0, -7.6, -4.5], "RPBE": [1.21, 2.52, -12.8, -8.3, -5.1], "bonds_at_the_saddle": "C–C 2.38 Å", "log10_prefactor": 13.9}, {"step": "Ni(NO)* → Ni* + NO*", "rev-vdW-DF2": [-0.19, 0.53, 6.1, 7.0, 7.6], "r²SCAN+rVV10": [-0.07, 0.66, 4.7, 5.8, 6.6], "optB88-vdW": [-0.36, 0.39, 7.6, 8.2, 8.7], "RPBE": [0.15, 0.79, 3.3, 4.7, 5.6], "bonds_at_the_saddle": "Ni–N 2.65 Å", "log10_prefactor": 11.6}, {"step": "NO* → N* + O*", "rev-vdW-DF2": [-1.26, 0.35, 10.1, 10.7, 11.1], "r²SCAN+rVV10": [-1.3, 0.4, 9.6, 10.3, 10.8], "optB88-vdW": [-1.36, 0.35, 10.0, 10.7, 11.1], "RPBE": [-1.35, 0.37, 9.8, 10.5, 11.0], "bonds_at_the_saddle": "N–O 1.80 Å", "log10_prefactor": 13.8}, {"step": "CH* → C* + H*", "rev-vdW-DF2": [1.03, 1.71, -3.6, -0.6, 1.5], "r²SCAN+rVV10": [1.15, 1.83, -4.9, -1.7, 0.6], "optB88-vdW": [0.96, 1.7, -3.5, -0.5, 1.6], "RPBE": [0.96, 1.71, -3.6, -0.6, 1.5], "bonds_at_the_saddle": "C–H 1.95 Å", "log10_prefactor": 14.4}, {"step": "CHC* + H* → C2H2*", "rev-vdW-DF2": [-0.86, 0.69, 6.3, 7.4, 8.3], "r²SCAN+rVV10": [-0.88, 0.79, 5.2, 6.6, 7.5], "optB88-vdW": [-0.81, 0.75, 5.6, 6.9, 7.8], "RPBE": [-0.79, 0.72, 5.9, 7.1, 8.0], "bonds_at_the_saddle": "C–H 1.50 Å", "log10_prefactor": 13.5}, {"step": "C2H2* → C2H2(g)", "times": "2", "rev-vdW-DF2": [1.91, 1.91, -2.3, 1.1, 3.5], "r²SCAN+rVV10": [2.12, 2.12, -4.6, -0.8, 1.9], "optB88-vdW": [1.86, 1.86, -1.7, 1.6, 3.9], "RPBE": [1.28, 1.28, 4.4, 6.7, 8.2], "log10_prefactor": 17.9}, {"step": "Ni* → Ni(s)", "reaction_energy_eV": {"rev-vdW-DF2": 0.28, "r²SCAN+rVV10": 0.28, "optB88-vdW": 0.23, "RPBE": 0.4}}, {"step": "1/2 Ni(s) + Si* → 1/2 NiSi2(s)", "times": "2", "reaction_energy_eV": {"rev-vdW-DF2": -0.59, "r²SCAN+rVV10": -0.73, "optB88-vdW": -0.47, "RPBE": -0.49}}, {"step": "C* + O* → CO*", "rev-vdW-DF2": [-0.62, 0.9, 3.2, 4.8, 6.0], "r²SCAN+rVV10": [-0.91, 0.83, 3.9, 5.4, 6.5], "optB88-vdW": [-0.46, 0.96, 2.5, 4.3, 5.5], "RPBE": [-0.69, 1.04, 1.6, 3.6, 4.9], "bonds_at_the_saddle": "C–O 2.42 Å", "log10_prefactor": 12.7}, {"step": "CO* → CO(g)", "rev-vdW-DF2": [0.26, 0.26, 13.0, 13.1, 13.1], "r²SCAN+rVV10": [0.31, 0.31, 12.6, 13.0, 13.1], "optB88-vdW": [0.27, 0.27, 13.0, 13.1, 13.1], "RPBE": [-0.03, 0.0, 13.0, 13.1, 13.1], "log10_prefactor": 15.4}, {"step": "H* + O* → OH*", "rev-vdW-DF2": [-0.78, 0.72, 5.7, 6.9, 7.8], "r²SCAN+rVV10": [-0.86, 0.81, 4.8, 6.1, 7.1], "optB88-vdW": [-0.68, 0.81, 4.7, 6.1, 7.1], "RPBE": [-0.75, 0.88, 4.0, 5.5, 6.6], "bonds_at_the_saddle": "O–H 1.48 Å", "log10_prefactor": 13.3}, {"step": "OH* + N* → NH* + O*", "times": "1/3", "rev-vdW-DF2": [0.07, 0.07, 11.8, 12.0, 12.2], "r²SCAN+rVV10": [0.1, 0.1, 11.4, 11.7, 11.9], "optB88-vdW": [0.07, 0.07, 11.7, 12.0, 12.1], "RPBE": [0.09, 0.09, 11.6, 11.8, 12.0], "bonds_at_the_saddle": "N–H 1.28 Å, H–O 1.25 Å", "log10_prefactor": 12.6}, {"step": "NH* + OH* → NH2* + O*", "times": "1/3", "rev-vdW-DF2": [-0.09, 0.15, 11.4, 11.5, 11.6], "r²SCAN+rVV10": [-0.2, 0.05, 12.5, 12.4, 12.3], "optB88-vdW": [-0.12, 0.2, 10.9, 11.1, 11.2], "RPBE": [-0.26, 0.21, 10.8, 11.0, 11.1], "bonds_at_the_saddle": "N–H 1.29 Å, H–O 1.24 Å", "log10_prefactor": 12.8}, {"step": "NH2* + OH* → NH3* + O*", "times": "1/3", "note": "Its lowest proposed path had no saddle. Any further barrier is the height of a pose on that path over the lowest one.", "rev-vdW-DF2": [1.05, 1.05, 0.9, 3.0, 4.5], "r²SCAN+rVV10": [1.22, 1.22, -0.9, 1.5, 3.3], "optB88-vdW": [1.05, 1.05, 0.9, 3.1, 4.6], "RPBE": [1.02, 1.02, 1.2, 3.3, 4.8], "log10_prefactor": 12.3}, {"step": "NH3* → NH3(g)", "times": "1/3", "rev-vdW-DF2": [0.78, 0.78, 8.1, 9.3, 10.1], "r²SCAN+rVV10": [0.95, 0.95, 6.2, 7.7, 8.8], "optB88-vdW": [0.75, 0.75, 8.3, 9.5, 10.3], "RPBE": [0.38, 0.38, 12.3, 12.8, 13.1], "log10_prefactor": 16.1}]}, {"dose": "SiH2I2", "sum": "3 SiH2I2(g) + 2/3 N* → SiI2(g) + 2/3 NH3(g) + 4 HI(g) + 2 Si*", "steps": [{"step": "SiH2I2(g) → SiH2I2*", "times": "3", "rev-vdW-DF2": [-0.54, 0.0, 4.7, 4.6, 4.6], "r²SCAN+rVV10": [-0.54, 0.0, 4.7, 4.6, 4.6], "optB88-vdW": [-0.65, 0.0, 4.7, 4.6, 4.6], "RPBE": [0.25, 0.25, -2.5, -1.7, -1.2]}, {"step": "SiH2I2* → SiH2I* + I*", "times": "3", "rev-vdW-DF2": [-1.08, 0.24, 10.2, 10.7, 10.9], "r²SCAN+rVV10": [-1.23, 0.31, 9.5, 10.0, 10.4], "optB88-vdW": [-1.07, 0.26, 10.0, 10.4, 10.8], "RPBE": [-0.99, 0.41, 8.4, 9.1, 9.6], "bonds_at_the_saddle": "I–Si 2.54 Å", "log10_prefactor": 12.8}, {"step": "SiH2I* → SiH2* + I*", "times": "3", "note": "Its lowest proposed path had no saddle. Any further barrier is the height of a pose on that path over the lowest one.", "rev-vdW-DF2": [-0.14, 0.41, 8.0, 8.7, 9.2], "r²SCAN+rVV10": [-0.19, 0.52, 6.8, 7.7, 8.4], "optB88-vdW": [-0.07, 0.48, 7.3, 8.1, 8.7], "RPBE": [-0.06, 0.58, 6.1, 7.2, 7.9], "log10_prefactor": 12.3}, {"step": "SiH2* → SiH* + H*", "times": "3", "rev-vdW-DF2": [-0.1, 0.39, 9.5, 10.1, 10.5], "r²SCAN+rVV10": [-0.14, 0.42, 9.1, 9.8, 10.3], "optB88-vdW": [-0.12, 0.42, 9.2, 9.9, 10.3], "RPBE": [-0.13, 0.37, 9.7, 10.3, 10.7], "bonds_at_the_saddle": "Si–H 1.98 Å", "log10_prefactor": 13.5}, {"step": "SiH* → Si* + H*", "times": "3", "note": "Its lowest proposed path only rose, with no saddle, so the barrier is a lower bound for that path.", "rev-vdW-DF2": [-0.28, 0.14, 11.8, 12.0, 12.2], "r²SCAN+rVV10": [-0.3, 0.19, 11.3, 11.6, 11.8], "optB88-vdW": [-0.32, 0.14, 11.8, 12.0, 12.2], "RPBE": [-0.33, 0.14, 11.8, 12.0, 12.1], "log10_prefactor": 13.2}, {"step": "Si* + I* → SiI*", "rev-vdW-DF2": [0.41, 0.72, 5.0, 6.3, 7.2], "r²SCAN+rVV10": [0.44, 0.89, 3.2, 4.9, 6.0], "optB88-vdW": [0.46, 0.76, 4.6, 6.0, 7.0], "RPBE": [0.46, 0.84, 3.7, 5.2, 6.3], "bonds_at_the_saddle": "Si–I 2.69 Å", "log10_prefactor": 12.7}, {"step": "SiI* + I* → SiI2(g)", "note": "No minimum was found for SiI2*, whose pieces stand for it.", "rev-vdW-DF2": [2.41, 2.41, -7.6, -3.4, -0.4], "r²SCAN+rVV10": [2.72, 2.72, -10.9, -6.1, -2.7], "optB88-vdW": [2.41, 2.41, -7.7, -3.4, -0.4], "RPBE": [1.4, 4.1, 6.0], "log10_prefactor": 17.8}, {"step": "H* + I* → HI*", "times": "4", "rev-vdW-DF2": [1.39, -2.2, 0.5, 2.5], "r²SCAN+rVV10": [1.64, 1.84, -5.2, -1.9, 0.4], "optB88-vdW": [1.43, 1.64, -3.0, -0.1, 1.9], "RPBE": [1.32, 1.58, -2.4, 0.4, 2.3], "bonds_at_the_saddle": "I–H 1.82 Å", "log10_prefactor": 14.3}, {"step": "HI* → HI(g)", "times": "4", "rev-vdW-DF2": [0.28, 0.28, 12.0, 12.3, 12.6], "r²SCAN+rVV10": [0.27, 0.27, 12.1, 12.4, 12.7], "optB88-vdW": [0.32, 0.32, 11.5, 12.0, 12.3], "RPBE": [-0.07, 0.0, 13.0, 13.1, 13.1], "log10_prefactor": 14.8}, {"step": "NH3* → NH3(g)", "times": "2/3", "values": "as above"}, {"step": "OH* + N* → NH* + O*", "times": "2/3", "values": "as above"}, {"step": "H* + O* → OH*", "times": "2", "values": "as above"}, {"step": "NH* + OH* → NH2* + O*", "times": "2/3", "values": "as above"}, {"step": "NH2* + OH* → NH3* + O*", "times": "2/3", "values": "as above"}]}]}, "competing_reactions": {"fastest_steps_of_each_reactant_and_ligand": {"NiCp(NO)*": [{"step": "NiCp(NO)* → Ni(NO)* + (Cp)*", "values": "as above"}, {"step": "NiCp(NO)* → Ni(Cp)* + NO*", "rev-vdW-DF2": [-0.44, 0.45, 8.6, 9.4, 10.0], "r²SCAN+rVV10": [-0.25, 0.51, 8.0, 9.0, 9.6], "optB88-vdW": [-0.45, 0.55, 7.6, 8.6, 9.3], "RPBE": [-0.32, 0.41, 9.0, 9.8, 10.3], "bonds_at_the_saddle": "Ni–N 2.25 Å", "log10_prefactor": 13.4}, {"step": "NiCp(NO)* → NiCp(NO)(g)", "rev-vdW-DF2": [1.54, 1.54, 1.3, 4.1, 6.0], "r²SCAN+rVV10": [1.83, 1.83, -1.8, 1.5, 3.8], "optB88-vdW": [1.71, 1.71, -0.5, 2.6, 4.7], "RPBE": [0.19, 0.19, 13.0, 13.1, 13.1], "log10_prefactor": 17.7}], "SiH2I2*": [{"step": "SiH2I2* → SiH2I2(g)", "rev-vdW-DF2": [0.54, 0.54, 11.7, 12.5, 13.0], "r²SCAN+rVV10": [0.54, 0.54, 11.6, 12.5, 13.0], "optB88-vdW": [0.65, 0.65, 10.5, 11.5, 12.2], "RPBE": [-0.25, 0.0, 13.0, 13.1, 13.1], "log10_prefactor": 17.2}, {"step": "SiH2I2* → SiH2I* + I*", "values": "as above"}, {"step": "SiH2I2* → SiHI2* + H*", "rev-vdW-DF2": [-0.88, 7.0, 8.0, 8.8], "r²SCAN+rVV10": [-1.07, 0.77, 5.9, 7.1, 8.0], "optB88-vdW": [-0.87, 0.71, 6.5, 7.7, 8.5], "RPBE": [-0.78, 0.76, 6.1, 7.3, 8.2], "bonds_at_the_saddle": "Si–H 1.99 Å", "log10_prefactor": 13.9}], "(Cp)*": [{"step": "(Cp)* → cyclo[CCHCHCHCH]* + H*", "values": "as above"}, {"step": "(Cp)* → CHCHCHCHCH*", "rev-vdW-DF2": [0.44, 1.66, -4.8, -1.9, 0.2], "r²SCAN+rVV10": [0.29, 1.63, -4.4, -1.5, 0.5], "optB88-vdW": [0.39, 1.69, -5.1, -2.1, 0.0], "RPBE": [0.52, 1.88, -7.1, -3.8, -1.4], "bonds_at_the_saddle": "C–C 2.45 Å", "log10_prefactor": 12.8}], "NO*": [{"step": "NO* → N* + O*", "values": "as above"}, {"step": "NO* → NO(g)", "rev-vdW-DF2": [1.63, 1.63, 0.4, 3.3, 5.4], "r²SCAN+rVV10": [1.42, 1.42, 2.7, 5.2, 7.0], "optB88-vdW": [1.77, 1.77, -1.0, 2.2, 4.4], "RPBE": [0.96, 0.96, 7.6, 9.3, 10.4], "log10_prefactor": 17.7}]}, "the_precursor_alone": {"about": "One dose and purge of the precursor on the clean face at 400 °C, in rev-vdW-DF2's simulation.", "gases_given_off_less_taken_up_per_nm2": {"NiCp(NO)(g)": -3.6, "CpH(g)": 1.2, "NH3(g)": 0.0075}, "left_on_each_nm2": {"O*": 3.6, "N*": 3.6, "cyclo[CH(Si)CHCHCHCH]*": 1.3, "cyclo[CCHCHCHCH]*": 1.2, "Si*": 0.092}, "one_of_its_routes": "NiSi2(s) + NiCp(NO)(g) → 2 NiSi(s) + 1/2 CpH(g) + 1/2 cyclo[CCHCHCHCH]* + N* + O*", "steps": [{"step": "NiCp(NO)(g) → NiCp(NO)*", "values": "as above"}, {"step": "NiCp(NO)* → Ni(Cp)* + NO*", "values": "as above"}, {"step": "Ni(Cp)* → Ni* + (Cp)*", "rev-vdW-DF2": [0.28, 0.51, 7.8, 8.8, 9.4], "r²SCAN+rVV10": [0.31, 0.62, 6.7, 7.8, 8.6], "optB88-vdW": [0.23, 0.49, 8.0, 8.9, 9.5], "RPBE": [0.17, 0.51, 7.9, 8.8, 9.4], "bonds_at_the_saddle": "Ni–C 2.39 Å", "log10_prefactor": 13.2}, {"step": "(Cp)* → cyclo[CCHCHCHCH]* + H*", "times": "1/2", "values": "as above"}, {"step": "(Cp)* + H* → CpH*", "times": "1/2", "rev-vdW-DF2": [-0.36, 0.89, 3.7, 5.2, 6.3], "r²SCAN+rVV10": [-0.34, 0.99, 2.6, 4.3, 5.6], "optB88-vdW": [-0.31, 0.96, 2.9, 4.6, 5.8], "RPBE": [-0.25, 0.92, 3.3, 4.9, 6.1], "bonds_at_the_saddle": "C–H 1.33 Å", "log10_prefactor": 13.0}, {"step": "CpH* → CpH(g)", "times": "1/2", "rev-vdW-DF2": [1.46, 1.46, 3.5, 6.1, 7.8], "r²SCAN+rVV10": [1.65, 1.65, 1.5, 4.4, 6.4], "optB88-vdW": [1.48, 1.48, 3.3, 5.9, 7.7], "RPBE": [0.45, 0.45, 13.0, 13.1, 13.1], "log10_prefactor": 18.9}, {"step": "NO* → N* + O*", "values": "as above"}, {"step": "Ni* → Ni(s)", "values": "as above"}, {"step": "NiSi2(s) → NiSi(s) + Si*", "times": "2", "reaction_energy_eV": {"rev-vdW-DF2": 0.1, "r²SCAN+rVV10": 0.3, "optB88-vdW": -0.01, "RPBE": 0.04}}, {"step": "1/2 Ni(s) + Si* → 1/2 NiSi2(s)", "times": "2", "values": "as above"}]}, "by_thermodynamics": {"about": "Each reactant's most favourable overall reaction by itself or with the film, whatever its rate, among the calculated solids and this network's gases, by rev-vdW-DF2's free energy at 300 °C.", "NiCp(NO)": {"reaction": "29/4 NiSi2(s) + NiCp(NO)(g) → 1/4 Si3N4(s) + 33/4 NiSi(s) + 1/2 SiO2(s) + 5 SiC(s) + 5/2 H2(g)", "electronic energy, and free energy at 200, 300 and 400 °C with each gas at 1 bar, in eV": {"rev-vdW-DF2": [-11.01, -11.57, -11.58, -11.6], "r²SCAN+rVV10": [-11.42, -11.98, -11.99, -12.01], "optB88-vdW": [-11.86, -12.43, -12.44, -12.45], "RPBE": [-8.03, -8.59, -8.6, -8.62]}, "agreement": "The functionals agree on the sign at 300 °C, where they differ by up to 3.84 eV, or 34% of its mean size."}, "SiH2I2": {"reaction": "SiH2I2(g) → 1/2 Si(s) + 1/2 SiI4(g) + H2(g)", "electronic energy, and free energy at 200, 300 and 400 °C with each gas at 1 bar, in eV": {"rev-vdW-DF2": [-0.11, -0.29, -0.32, -0.35], "r²SCAN+rVV10": [-0.06, -0.24, -0.27, -0.3], "optB88-vdW": [-0.1, -0.27, -0.3, -0.34], "RPBE": [0.06, -0.11, -0.14, -0.17]}, "agreement": "The functionals agree on the sign at 300 °C, where they differ by up to 0.18 eV, or 70% of its mean size."}}, "decomposition_in_the_gas": {"method": "Single points in Gaussian bases in our DFT code, on PBE0-D3(BJ) structures, for the single steps that a search with the learned potential OrbMol-v2 found likeliest. Saddles have transition-state theory's rates, and bonds that break without one a ceiling, from rejoining at every collision. The rates are for 10 Pa of the vapour in 100 Pa of N2, and are forward ones alone, so less is lost where the products rejoin. Surfaces, chains and routes of several steps aren't counted, and can be far faster. Against 5 measured rates of silanes' and aluminium alkyls' eliminations at high pressure, the rates were off by a mean factor of 18.1 in ωB97M-V, 19.8 in PBE0-D3(BJ) and 86.0 in r²SCAN-D4. As free-energy barriers, in ωB97M-V, 8 differences between them of over 0.2 eV (0.68 on average) were 29% off, and 100% had the right sign. So ωB97M-V missed our pass mark (tenfold, with differences under 50% off and 85% right in sign). No transition metal's rate was checked, nor the slowing at low pressure. These rates aren't in the simulation.", "NiCp(NO)": {"fastest_at_400_°C": "NiCp(NO) → NiCp + NO", "doubts": ["Some of these results are doubtful; see the notes after them."], "log10 of a ceiling on the calculated channels' forward rate per second at 200, 300 and 400 °C": {"ωB97M-V": [-5.5, -1.3, 1.3], "PBE0-D3(BJ)": [-10.2, -5.0, -1.4], "r²SCAN-D4": [-22.2, -14.8, -9.7], "ωB97M(2)": [-17.9, -11.3, -6.7], "CCSD(T)": [-17.3, -10.8, -6.3]}, "notes_on_the_results": {"doubts": ["ωB97M-V's energy of NiCp(NO) → NiCp + NO is 108 kJ/mol below CCSD(T)'s 351 (both electronic), so the main value is unsure."]}}, "SiH2I2": {"fastest_at_400_°C": "SiH2I2 → SiHI + HI", "log10 of the calculated channels' forward rate per second at 200, 300 and 400 °C": {"ωB97M-V": [-13.2, -8.7, -5.7], "PBE0-D3(BJ)": [-14.2, -9.5, -6.2], "r²SCAN-D4": [-14.1, -9.3, -6.1], "ωB97M(2)": [-13.8, -9.3, -6.1], "CCSD(T)": [-13.5, -9.0, -5.8]}}}}, "simulated_growth": {"about": "Simulated every 25 °C. Growth is the metal's atoms a nm² in the last cycle, and counts from 0.15. It's unlimited, as in chemical vapour deposition, if it's over 30 or if a dose of the precursor by itself still deposits over a quarter as much after 200 to 1,900 s of it, on the shared steps, which lack any traps or routes that this cycle's add. That deposit may then still be changing, by tenfold or more. What one reactant deposits otherwise is named at about that share, and etching is a net loss of the metal. Such rates assume an endless supply of gas. Self-limited growth needn't be saturated, since the cycle may clear the residues that stop a reactant by itself. A window is where growth is self-limited, the metal's share of the deposit is within 9 at.% of the film's, the precursor doesn't go on depositing with its residues, and no foreign solid is named. One is named only if it's favoured at the end of every dose (in unlimited growth, of the precursor's), among the elements and the incomplete set of compounds, nearly all binary, that were calculated. The face also has to hold over one atom a nm² of each of its foreign elements, even if only in whole ligands, so a solid may be favoured within a window too. Of several, the one that gains most for each of its atoms is named, though another may be more stable. Where the cycles swing, and no solid passes that test in all of them, one that passes it in over half of them is named. Wherever growth passed those tests as self-limited, up to five cycles were also run with the precursor's dose 100 times as long, and likewise with that of any co-reactant with Al or Zn. The precursor's part of a deposit is its metal, and that co-reactant's is all the rest. Unless that part was then under 4.5 atoms a nm², or under 7.5 times the usual growth, whole runs followed with the dose 10 and 100 times as long, and one that swings gives its mean. A rise from one length to the next is steep if each usual dose's length adds over 0.15 atoms a nm², and over a quarter of the usual growth. Growth doesn't count as self-limited where that part passes 45 atoms a nm² (80 for the precursor on a metal, with a co-reactant of Si or B, or with one of Al or Zn where the precursor alone deposits under 0.15) with or after a steep rise, even if it then levels off. Where the hundredfold dose gave under 45, but over 13.5 and over 22.5 times the usual growth, a dose 1,000 times as long was run too, which counts only if its own rise is steep. All those runs start from the clean face, which a longer dose can poison sooner, so a rise can be missed. The amounts are given up to 400 °C, and not for the further runs. All four functionals put every checked deposition from a halide, a carbonyl or RuO4 too far uphill, by about half of its enthalpy's mean size, so a lack of growth, or etching, may be false even where they agree.", "doubt": "Any metal from the precursor by itself grows at this compound face's rates, though it would soon cover the face, so such growth may be false. The precursor's carbon has no sink in the model's main runs, so any that stays shuts the face, and limits the growth by assumption. A lack of deposition by the precursor alone, or a window's upper end, is therefore no sign that it's stable. In the other limit, if its carbon can also become graphite with no barrier, which may be too easy, the precursor alone still stops up to 650 °C in rev-vdW-DF2. Other residues, or fragments that don't reach bare C, can still shut the face, so that is no sign of stability either. At 325 °C in optB88-vdW the cycles don't settle, but swing, and their mean is given. Such swings need the model's uniform layer, and may not be real. Near or below the simulated amounts of N* and O*, DFT's layers rebuild the face or react, so their saturation is unsure, and a real face may go on reacting.", "rev-vdW-DF2": {"outcomes": {"50 to 225 °C": "no growth of NiSi2, with solid Si3N4 favoured", "250 to 625 °C": "no growth of NiSi2, with solid SiO2 favoured", "650 °C": "growth, with solid SiO2 favoured; the deposit rises steeply with a longer dose of NiCp(NO), to several layers; the precursor by itself deposits more if its residues can form Ni3C (which is unstable to its elements at 300 °C, and so stands for an impure film)"}, "°C": [100, 150, 200, 250, 300, 350, 400], "Ni in a cycle": [0, 0, 0.018, 0, 0, 0, 0], "Si in a cycle": [0, 0, 0.028, 0, 0, 0, 0], "Ni from the precursor alone, with no sink for its carbon": [0, 0, 0, 0, 0, 0, 0], "Ni from the precursor alone, if its residues can form solids, and its carbon graphite, with no barrier": [0, 0, 0, 0, 0, 0, 0], "still_changing_in_the_last_cycle": "250 and 525 to 550 °C", "earlier_cycles_that_did_grow_where_the_last_doesn't,_if_ten_or_more": {"275 °C": 26, "300 °C": 13}, "C left in broken ligands by its first dose": [14, 14, 16, 18, 14, 13, 12], "at_400_°C_where_the_cycles_give_no_growth": {"left_on_each_nm2": {"Si*": 16, "O*": 11}, "most_limiting_step": "OH* + H* → H2O*, in the dose and purge of SiH2I2. Its barrier on the bare face is 1.65 eV. Made ten times faster both ways, it raises the growth a few cycles later from 0.0015 to 0.0031, the most of 16 tried that pile up no residue. Over the last 20 of 200 more cycles the mean growth is 0.0039 with that haste, and 0.0014 without."}}, "r²SCAN+rVV10": {"outcomes": {"50 to 325 °C": "no growth of NiSi2, with solid Si3N4 favoured", "350 to 575 °C": "no growth of NiSi2, with solid SiO2 favoured", "600 °C": "no growth of NiSi2, with solid SiC favoured", "625 to 650 °C": "self-limited growth, with solid C favoured"}, "°C": [100, 150, 200, 250, 300, 350, 400], "Ni in a cycle": [0, 0, 0, 0, 0.034, 0.12, 0.072], "Si in a cycle": [0, 0, 0, 0, 0.025, 0.17, 0.14], "Ni from the precursor alone, with no sink for its carbon": [0, 0, 0, 0, 0, 0, 0], "Ni from the precursor alone, if its residues can form solids, and its carbon graphite, with no barrier": [0, 0, 0, 0, 0, 0, 0], "still_changing_in_the_last_cycle": "375 to 400 and 525 to 550 °C", "earlier_cycles_that_did_grow_where_the_last_doesn't,_if_ten_or_more": {"350 °C": 10, "375 °C": 32, "400 °C": 31}, "C left in broken ligands by its first dose": [13, 15, 18, 18, 18, 16, 14], "at_400_°C_where_the_cycles_give_no_growth": {"left_on_each_nm2": {"Si*": 15, "O*": 11, "CHCHC*": 0.16, "cyclo[CH(Si)CHCHCHCH]*": 0.12}, "most_limiting_step": "NO* → NO(g), in the dose and purge of NiCp(NO). Its barrier on the bare face is 1.42 eV. Made ten times faster both ways, it raises the growth a few cycles later from 0.07 to 0.15, the most of 16 tried that pile up no residue. Over the last 20 of 200 more cycles the mean growth is 0.29 with that haste, and 0.05 without."}}, "optB88-vdW": {"outcomes": {"50 to 225 °C": "no growth of NiSi2, with solid Si3N4 favoured", "250 to 625 °C": "no growth of NiSi2, with solid SiO2 favoured", "650 °C": "self-limited growth, with solid SiO2 favoured"}, "°C": [100, 150, 200, 250, 300, 350, 400], "Ni in a cycle": [0, 0, 0, 0.011, 0, 0, 0], "Si in a cycle": [0, 0, 0.0057, 0.021, 0, 0, 0], "Ni from the precursor alone, with no sink for its carbon": [0, 0, 0, 0, 0, 0, 0], "Ni from the precursor alone, if its residues can form solids, and its carbon graphite, with no barrier": [0, 0, 0, 0, 0, 0, 0], "still_changing_in_the_last_cycle": "200 °C", "earlier_cycles_that_did_grow_where_the_last_doesn't,_if_ten_or_more": {"250 °C": 14, "275 °C": 10, "350 °C": 10}, "where_the_layer_swings_from_cycle_to_cycle_so_that_the_last_ones'_mean_is_given": "325 °C", "C left in broken ligands by its first dose": [14, 14, 14, 16, 18, 14, 13], "at_400_°C_where_the_cycles_give_no_growth": {"left_on_each_nm2": {"Si*": 16, "O*": 11}, "most_limiting_step": "OH* + H* → H2O*, in the dose and purge of SiH2I2. Its barrier on the bare face is 1.77 eV. Made ten times faster both ways, it raises the growth a few cycles later from 0.00055 to 0.00084, the most of 1 tried that pile up no residue. Over the last 20 of 200 more cycles the mean growth is 0.0012 with that haste, and 0.00031 without."}}, "RPBE": {"outcomes": {"50 to 150 °C": "no growth of NiSi2", "175 to 375 °C": "no growth of NiSi2, with solid Si3N4 favoured", "400 to 600 °C": "no growth of NiSi2, with solid C favoured", "625 to 650 °C": "self-limited growth, off the film's composition, with solid C favoured"}, "°C": [100, 150, 200, 250, 300, 350, 400], "Ni in a cycle": [0, 0, 0, 0, 0, 0.012, 0.005], "Si in a cycle": [0, 0, 0, 0, 0, 0, 0], "Ni from the precursor alone, with no sink for its carbon": [0, 0, 0, 0, 0, 0.012, 0.005], "Ni from the precursor alone, if its residues can form solids, and its carbon graphite, with no barrier": [0, 0, 0, 0, 0, 0.011, 0], "still_changing_in_the_last_cycle": "325 to 350, 400, 575 and 650 °C", "C left in broken ligands by its first dose": [0, 0, 0.046, 0.91, 2.3, 3.5, 4.4], "at_400_°C_where_the_cycles_give_no_growth": {"left_on_each_nm2": {"O*": 1.7, "N*": 1.5, "cyclo[CCHCHCHCH]*": 1.2, "Si*": 1.1}, "most_limiting_step": "None was found within a few cycles, but making SiH2I2* → SiH2I* + I* ten times faster both ways helps later. Over the last 20 of 200 more cycles the mean growth is 0.0049 with that haste, and 0.00095 without. No other step was followed so long."}}, "rev-vdW-DF2, if every adsorbate crowds every other": {"50 to 525 °C": "no growth of NiSi2, with solid Si3N4 favoured", "550 to 600 °C": "no growth of NiSi2, with solid SiO2 favoured", "625 °C": "no growth of NiSi2", "650 °C": "self-limited growth; the precursor by itself deposits more if its residues can form Ni3C (which is unstable to its elements at 300 °C, and so stands for an impure film)"}, "rev-vdW-DF2, if a metal atom can join or leave the film with one halogen, as at a kink": {"50 to 225 °C": "no growth of NiSi2, with solid Si3N4 favoured", "250 to 625 °C": "no growth of NiSi2, with solid SiO2 favoured", "650 °C": "growth, with solid SiO2 favoured; the deposit rises steeply with a longer dose of NiCp(NO), to several layers; the precursor by itself deposits more if its residues can form Ni3C (which is unstable to its elements at 300 °C, and so stands for an impure film)"}}, "one_simulated_cycle": {"about": "Cycle 100 of rev-vdW-DF2's simulation at 650 °C, on each nm². Only the largest amounts are given.", "doses": [{"dose": "NiCp(NO)", "gases_given_off_less_taken_up": {"C2H2(g)": 0.23, "NiCp(NO)(g)": -0.2, "CO(g)": 0.11, "CpH(g)": 0.074, "NO(g)": 0.063, "H2(g)": 0.014, "NH3(g)": 0.0068}, "left_after_its_purge": {"Si*": 15, "O*": 11, "N*": 0.15}, "change_in_solids": {"NiSi2(s)": 0.18}}, {"dose": "SiH2I2", "gases_given_off_less_taken_up": {"SiH2I2(g)": -0.92, "HI(g)": 0.66, "SiI2(g)": 0.52, "H2(g)": 0.39, "I(g)": 0.13, "NH3(g)": 0.13, "CO(g)": 0.016}, "left_after_its_purge": {"Si*": 16, "O*": 11}, "change_in_solids": {}}]}, "simulated_window_up_to_400_°C": {"rev-vdW-DF2": "none", "r²SCAN+rVV10": "none", "optB88-vdW": "none", "RPBE": "none", "agreement": "No functional has one.", "rev-vdW-DF2, if every adsorbate crowds every other": "none", "rev-vdW-DF2, if a metal atom can join or leave the film with one halogen, as at a kink": "none"}}